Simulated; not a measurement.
{"property": "core-level binding energies and their shifts (XPS)", "surface": "bare Mo(110)", "species": "Ru(chd)(CO)3 (tricarbonyl(1,3-cyclohexadiene)ruthenium), adsorbed whole. Its Ru is bonded to 1 Mo of the surface; 3 of its C are each bonded to 3 Mo of the surface; 2 of its O are each bonded to 2 Mo of the surface; 1 of its O is bonded to 1 Mo of the surface.", "structure_from": "r²SCAN+rVV10 in our DFT code relaxed it, after a search with a learned potential. It's the lowest structure found in which the adsorbate stays whole, and its reactions, which may lead lower, weren't searched for. In that functional it lies at -5.62 eV from the clean slab and the free adsorbate.", "series": ["Core levels after adsorption of compounds of Ru on bare Mo(110), changing the ligands", "Core levels after adsorption of Ru(chd)(CO)3 on the close-packed faces of bare metals, changing the metal", "Core levels after adsorption of Ru(chd)(CO)3 on the metals, nitrides and oxides that meet in selective deposition, changing the surface"], "slab": "The slab was cut from the bulk crystal, with 4 atomic layers. The lowest 2 are held at the bulk's places. Here its cell has 64 Mo, Ru, 9 C, 8 H and 3 O in all, on 1.12 nm², which makes 0.89 of the added species per nm².", "definition": "A binding energy is the energy that takes one electron out of that atom's core shell, with the other electrons relaxed and the nuclei held, as in the main line of an X-ray photoelectron spectrum (XPS). It counts from the Fermi level. For a shift from a gas, the clean face's work function is added. A shift is this line less the other, so that a positive one is a higher binding energy. Its initial-state part is the change in the depth of the shell's Kohn–Sham level without a hole, and its final-state part is the rest, which is negative where the hole is better screened. Satellites, multiplets and vibrations are left out.", "method": "Plane-wave PAW DFT in VASP 6.6.1, in r²SCAN, RPBE and PBEsol, all on that one structure, with a cutoff of 450 eV, real-space projectors, Gaussian smearing of 0.15 eV, a Γ-centred 3×3 mesh, and the Coulomb kernel cut off across the vacuum. The PAW files are Mo_sv, Ru, C, H and O. Each energy is the difference of two self-consistent total energies, with and without the hole (ΔSCF). The hole is spherical and has no spin, and the rest of the core is frozen. The runs have no spin. The electron goes to the Fermi level. Our own classical correction, for a charge and its mirror image with the calculated dipole, takes out the repulsion of the hole's periodic images. Charges are Bader's, from critic2, and count the hole's own. They're only a rough guide to a shift, since a hole makes its atom's basin swell, and the border between two atoms of one element moves easily. So a species' gain of Bader electrons overstates what the hole draws from the slab, most of all where its atom is bonded to the surface. A bond here is a distance within about 0.4 Å of the sum of two covalent radii.", "scale": "The calculation gives only differences, so each functional is made to match one measured line of each element, which no shift depends on: Ru 3d5/2 at 280 eV from the Fermi level in ruthenium (as given by the X-Ray Data Booklet); O 1s at 539.9 eV in H2O gas (as given by Ozaki et al., 2016); C 1s at 290.84 eV in CH4 gas (as given by Wang and Chong, 2025); Mo 3d5/2 at 227.9 eV from the Fermi level in molybdenum (as given by the X-Ray Data Booklet).", "known_errors": "Our lab check was on faces of metals, clean and with atoms or small molecules. r²SCAN missed 19 measured shifts of the substrate's own top atoms by 0.07 eV on average, or 20% of their mean size (RPBE by 0.06 eV and PBEsol by 0.06 eV), and by 0.1 at most, and had the right sign in 15 of the 15 of 0.2 eV or more. It missed 34 binding energies by 0.20 eV on average, or 0.05% (RPBE by 0.26 eV and PBEsol by 0.27 eV), and by 0.7 at most. In a change of those from one species or surface to another it missed by 0.29 eV, or 23% of the changes' mean size. That met our own marks. It had no case like this one, with such a species on this sort of substrate, so these values' errors may be larger. A transition metal's own line in a compound is less sure: r²SCAN missed 6 measured shifts of Ti, Cr, Fe and Co between gases by 0.45 eV on average, or 18% (HSE06 by 0.30 eV). The scale of Ru is set in a metallic crystal, and carries over to other materials less well. On such scales r²SCAN's binding energies of gases were off from measurements by -0.1 to +0.1 eV for Sn, -1.2 to -0.3 eV for Ti, -1.1 to -0.3 eV for Cr, +0.3 to +0.4 eV for Fe and +0.2 to +0.9 eV for Co (at most 0.3%), and no other element was tested. A distance between such a line and another element's has that error too, and shifts between like compounds should be surer. On the molecules by which we chose the PAW files, r²SCAN's shifts differed on average from those of all-electron PySCF, whose whole core relaxes, by 0.34 eV for Ru (5%; 3 molecules; 0.07 eV in the final-state part alone), 0.03 eV for O (2%; 8 molecules; 0.05 eV in the final-state part alone), 0.05 eV for C (1%; 10 molecules; 0.03 eV in the final-state part alone) and 0.17 eV for Mo (3%; 4 molecules; 0.04 eV in the final-state part alone). In tests on Al, Cu or Ru, a line moved by 0.02 eV on average and 0.07 at most with the holes twice as far apart, at the same coverage (6 holes, in PBEsol); by 0.01 eV on average and 0.02 at most with a finer k-mesh (6 holes, in PBEsol); by 0.04 eV on average and 0.14 at most with a cutoff of 600 eV and exact projectors (6 holes, in r²SCAN). At the top of a tall species the holes' distance moved one by 0.11 eV. No thicker slab of a metal was tested. No shift of a surface species from a free molecule was checked against measurements, and such a one also has the error of the face's vacuum level. The lines are for this coverage, and include the field of the species in the other cells. In three PBEsol tests outside metals, a quarter of the coverage moved a line by 0.14 to 0.37 eV, or 14 to 27% of the species' change to the vacuum level. A line also depends on its structure: bonds 0.02 Å shorter moved one molecule's Hf 4f by 0.22 eV.", "substrate": {"about": "Its own lines are of a hole in a supercell of 64 atoms of the bulk crystal, at the slab's calculated lattice. The scales' crystals have lattices of their own, so even a pure metal's line can differ a little from the one that sets its scale.", "binding_energy_eV": {"Mo 3d5/2": {"r²SCAN": 227.9, "RPBE": 227.9, "PBEsol": 227.9}}, "clean_face's_work_function_eV": {"r²SCAN": 4.63, "RPBE": 4.45, "PBEsol": 4.74}, "work_function_with_the_species_in_r²SCAN_eV": 4.0}, "lines": [{"line": "Ru 3d5/2", "atom": "Ru1", "which_is": "Ru in Ru(chd)(CO)3, bonded to 7 C, and to Mo of the surface", "atoms_like_it_with_itself": 1, "bond_lengths_ang": {"C": "1.99 to 2.26", "surface Mo": [2.74]}, "height_over_the_clean_face's_outermost_heavy_atom_ang": 2.3, "binding_energy_eV": {"r²SCAN": 280.69, "RPBE": 280.66, "PBEsol": 280.59}, "shifts": [{"from": "free Ru(chd)(CO)3's Ru bonded to 7 C", "eV": {"r²SCAN": -2.09, "RPBE": -2.12, "PBEsol": -1.91}, "initial-state_part_in_r²SCAN_eV": 0.45, "final-state_part_in_r²SCAN_eV": -2.54}], "in_r²SCAN": {"bader_charge_without_and_with_the_hole_e": [0.6, 0.21], "species'_gain_of_bader_electrons_with_the_hole": 0.94, "correction_for_the_hole's_images_already_included_eV": 0.0}}, {"line": "O 1s", "atom": "O2", "which_is": "O in Ru(chd)(CO)3, bonded to C, and to 2 Mo of the surface", "atoms_like_it_with_itself": 2, "bond_lengths_ang": {"C": [1.34], "surface Mo": [2.16, 2.27]}, "height_over_the_clean_face's_outermost_heavy_atom_ang": 1.8, "binding_energy_eV": {"r²SCAN": 531.33, "RPBE": 531.37, "PBEsol": 531.55}, "shifts": [{"from": "free Ru(chd)(CO)3's O bonded to C", "eV": {"r²SCAN": -3.22, "RPBE": -3.19, "PBEsol": -2.91}, "initial-state_part_in_r²SCAN_eV": -0.19, "final-state_part_in_r²SCAN_eV": -3.03}], "in_r²SCAN": {"bader_charge_without_and_with_the_hole_e": [-1.17, -0.77], "species'_gain_of_bader_electrons_with_the_hole": 0.79, "correction_for_the_hole's_images_already_included_eV": 0.0}}, {"line": "C 1s", "atom": "C3", "which_is": "C in Ru(chd)(CO)3, bonded to O and Ru, and to 3 Mo of the surface", "atoms_like_it_with_itself": 3, "bond_lengths_ang": {"O": [1.34], "Ru": [2.01], "surface Mo": [2.17, 2.21, 2.32]}, "height_over_the_clean_face's_outermost_heavy_atom_ang": 1.4, "binding_energy_eV": {"r²SCAN": 284.73, "RPBE": 284.8, "PBEsol": 285.01}, "shifts": [{"from": "free Ru(chd)(CO)3's C bonded to O and Ru", "eV": {"r²SCAN": -3.69, "RPBE": -3.5, "PBEsol": -3.29}, "initial-state_part_in_r²SCAN_eV": -0.21, "final-state_part_in_r²SCAN_eV": -3.48}], "in_r²SCAN": {"bader_charge_without_and_with_the_hole_e": [-0.07, -0.64], "species'_gain_of_bader_electrons_with_the_hole": 1.03, "range_of_the_like_atoms'_initial-state_shifts_from_this_one_eV": [-0.05, 0.06], "correction_for_the_hole's_images_already_included_eV": 0.0}}, {"line": "O 1s", "atom": "O4", "which_is": "O in Ru(chd)(CO)3, bonded to C, and to Mo of the surface", "atoms_like_it_with_itself": 1, "bond_lengths_ang": {"C": [1.27], "surface Mo": [2.17]}, "height_over_the_clean_face's_outermost_heavy_atom_ang": 2.2, "binding_energy_eV": {"r²SCAN": 530.7, "RPBE": 530.73, "PBEsol": 530.88}, "shifts": [{"from": "free Ru(chd)(CO)3's O bonded to C", "eV": {"r²SCAN": -3.84, "RPBE": -3.81, "PBEsol": -3.57}, "initial-state_part_in_r²SCAN_eV": -0.72, "final-state_part_in_r²SCAN_eV": -3.12}], "in_r²SCAN": {"bader_charge_without_and_with_the_hole_e": [-1.17, -0.78], "species'_gain_of_bader_electrons_with_the_hole": 0.85, "correction_for_the_hole's_images_already_included_eV": 0.0}}, {"line": "C 1s", "atom": "C5", "which_is": "C in Ru(chd)(CO)3, bonded to H, 2 C and Ru", "atoms_like_it_with_itself": 4, "bond_lengths_ang": {"H": [1.09], "C": [1.42, 1.51], "Ru": [2.26]}, "height_over_the_clean_face's_outermost_heavy_atom_ang": 4.1, "doubt": "The hole draws much of an electron from the slab, although it lies over 4 Å above the surface. That state may be weak in a spectrum, whose main line would then lie higher.", "binding_energy_eV": {"r²SCAN": 284.02, "RPBE": 284.07, "PBEsol": 284.18}, "shifts": [{"from": "free Ru(chd)(CO)3's C bonded to H, 2 C and Ru (the one at 290.13 eV in r²SCAN, 1.43, 1.51 and 2.22 Å from its heavy neighbours)", "eV": {"r²SCAN": -1.48, "RPBE": -1.55, "PBEsol": -1.38}, "initial-state_part_in_r²SCAN_eV": 0.63, "final-state_part_in_r²SCAN_eV": -2.11}], "in_r²SCAN": {"bader_charge_without_and_with_the_hole_e": [-0.12, -1.15], "species'_gain_of_bader_electrons_with_the_hole": 0.82, "range_of_the_like_atoms'_initial-state_shifts_from_this_one_eV": [-0.12, 0.33], "correction_for_the_hole's_images_already_included_eV": -0.03}}, {"line": "C 1s", "atom": "C6", "which_is": "C in Ru(chd)(CO)3, bonded to 2 H and 2 C", "atoms_like_it_with_itself": 2, "bond_lengths_ang": {"H": [1.09, 1.1], "C": [1.51, 1.53]}, "height_over_the_clean_face's_outermost_heavy_atom_ang": 4.6, "doubt": "The hole draws much of an electron from the slab, although it lies over 4 Å above the surface. That state may be weak in a spectrum, whose main line would then lie higher.", "binding_energy_eV": {"r²SCAN": 284.75, "RPBE": 284.81, "PBEsol": 284.8}, "shifts": [{"from": "free Ru(chd)(CO)3's C bonded to 2 H and 2 C", "eV": {"r²SCAN": -1.22, "RPBE": -1.27, "PBEsol": -1.12}, "initial-state_part_in_r²SCAN_eV": 0.37, "final-state_part_in_r²SCAN_eV": -1.59}], "in_r²SCAN": {"bader_charge_without_and_with_the_hole_e": [0.02, -1.06], "species'_gain_of_bader_electrons_with_the_hole": 0.72, "range_of_the_like_atoms'_initial-state_shifts_from_this_one_eV": [0.0, 0.09], "correction_for_the_hole's_images_already_included_eV": -0.13}}, {"line": "Mo 3d5/2", "atom": "Mo7", "which_is": "surface Mo bonded to 10 Mo, and to 2 C and Ru of the species", "atoms_like_it_with_itself": 1, "bond_lengths_ang": {"Mo": "2.63 to 3.21", "species C": [2.17, 2.18], "species Ru": [2.74]}, "height_over_the_clean_face's_outermost_heavy_atom_ang": -0.1, "binding_energy_eV": {"r²SCAN": 227.46, "RPBE": 227.48, "PBEsol": 227.47}, "shifts": [{"from": "the substrate's own line", "eV": {"r²SCAN": -0.44, "RPBE": -0.42, "PBEsol": -0.42}, "initial-state_part_in_r²SCAN_eV": -0.4, "final-state_part_in_r²SCAN_eV": -0.04}], "in_r²SCAN": {"bader_charge_without_and_with_the_hole_e": [0.33, -0.14], "correction_for_the_hole's_images_already_included_eV": 0.0}}, {"line": "Mo 3d5/2", "atom": "Mo8", "which_is": "surface Mo bonded to 10 Mo, and to 2 C of the species", "atoms_like_it_with_itself": 2, "bond_lengths_ang": {"Mo": "2.72 to 3.25", "species C": [2.19, 2.32]}, "height_over_the_clean_face's_outermost_heavy_atom_ang": 0.2, "binding_energy_eV": {"r²SCAN": 227.91, "RPBE": 227.88, "PBEsol": 227.88}, "shifts": [{"from": "the substrate's own line", "eV": {"r²SCAN": 0.01, "RPBE": -0.02, "PBEsol": -0.01}, "initial-state_part_in_r²SCAN_eV": 0.16, "final-state_part_in_r²SCAN_eV": -0.15}], "in_r²SCAN": {"bader_charge_without_and_with_the_hole_e": [0.47, 0.01], "correction_for_the_hole's_images_already_included_eV": 0.0}}, {"line": "Mo 3d5/2", "atom": "Mo9", "which_is": "surface Mo bonded to 10 Mo, and to O and C of the species", "atoms_like_it_with_itself": 3, "bond_lengths_ang": {"Mo": "2.65 to 3.21", "species O": [2.16], "species C": [2.21]}, "height_over_the_clean_face's_outermost_heavy_atom_ang": 0.0, "binding_energy_eV": {"r²SCAN": 227.86, "RPBE": 227.84, "PBEsol": 227.85}, "shifts": [{"from": "the substrate's own line", "eV": {"r²SCAN": -0.04, "RPBE": -0.05, "PBEsol": -0.05}, "initial-state_part_in_r²SCAN_eV": 0.05, "final-state_part_in_r²SCAN_eV": -0.09}], "in_r²SCAN": {"bader_charge_without_and_with_the_hole_e": [0.3, -0.15], "range_of_the_like_atoms'_initial-state_shifts_from_this_one_eV": [-0.03, 0.04], "correction_for_the_hole's_images_already_included_eV": 0.0}}, {"line": "Mo 3d5/2", "atom": "Mo10", "which_is": "surface Mo bonded to 10 Mo, and to O of the species", "atoms_like_it_with_itself": 2, "bond_lengths_ang": {"Mo": "2.65 to 3.24", "species O": [2.28]}, "height_over_the_clean_face's_outermost_heavy_atom_ang": 0.1, "binding_energy_eV": {"r²SCAN": 227.85, "RPBE": 227.83, "PBEsol": 227.84}, "shifts": [{"from": "the substrate's own line", "eV": {"r²SCAN": -0.04, "RPBE": -0.07, "PBEsol": -0.05}, "initial-state_part_in_r²SCAN_eV": 0.1, "final-state_part_in_r²SCAN_eV": -0.14}], "in_r²SCAN": {"bader_charge_without_and_with_the_hole_e": [0.2, -0.22], "correction_for_the_hole's_images_already_included_eV": 0.0}}], "agreement_of_the_functionals": {"shifts_whose_sign_they_agree_on": 7, "shifts_whose_sign_they_disagree_on": 0, "other_shifts_within_0.1_eV_of_zero_in_one_or_more": 3, "their_mean_span": "0.16 eV, or 10% of the shifts' mean size"}, "clean_face's_top_atoms'_binding_energies_in_r²SCAN_eV": ["Mo bonded to 10 Mo, 0.0 Å deep: 227.71", "Mo bonded to 14 Mo, 2.1 Å deep: 228.03"], "structure": {"about": "In Å, with z along the outward normal. The atoms with lines are numbered, and the rest of the species and the slab's nearest atoms follow.", "cell_ang": [[10.891, 0.0, 0.0], [-3.63, 10.268, 0.0], [0.0, 0.0, 23.0]], "atoms": ["Ru1 0.00 0.00 0.00", "O2 -0.30 3.00 -0.56", "C3 0.11 1.78 -0.92", "O4 2.48 -1.76 -0.12", "C5 -0.08 -1.42 1.75", "C6 -2.14 -0.09 2.27", "Mo7 -1.03 0.72 -2.43", "Mo8 1.77 0.69 -2.11", "Mo9 0.92 3.27 -2.33", "Mo10 -3.72 0.64 -2.20", "C -1.51 -1.48 2.24", "C 0.75 -0.31 2.03", "C 0.13 0.97 1.94", "C -1.25 0.93 1.61", "H -2.32 0.23 3.31", "H -3.12 -0.10 1.78", "H -1.52 -1.94 3.24", "H -2.08 -2.15 1.59", "H 0.41 -2.38 1.59", "H 1.83 -0.41 2.14", "H 0.71 1.88 1.99", "H -1.71 1.87 1.33", "C -1.63 -0.71 -0.89", "O -2.93 -0.74 -0.57", "C 1.67 -0.94 -0.66", "Mo -2.77 -1.96 -2.33", "Mo 2.75 -1.96 -2.26", "Mo -1.86 3.29 -2.20", "Mo -0.08 -1.90 -2.14", "Mo -1.87 -0.66 -4.50", "Mo -0.01 1.98 -4.50", "Mo 3.57 3.22 -2.35", "Mo -4.50 3.18 -2.30", "Mo 1.80 4.54 -4.50", "Mo -6.41 0.66 -2.34", "Mo -0.04 5.81 -2.35", "Mo -4.58 -0.63 -4.45", "Mo -2.78 1.96 -4.46", "Mo 0.86 -0.61 -4.41", "Mo 2.69 1.97 -4.48", "Mo -0.94 4.52 -4.45", "Mo 2.69 5.80 -2.37", "Mo -5.47 1.94 -4.45", "Mo -5.50 -1.91 -2.36", "Mo 3.56 -0.59 -4.45"]}, "run_times": ["the ground state of a slab in VASP, in PBEsol and then RPBE and then r²SCAN (85 atoms): 3,424 s on 16 vCPUs (AMD EPYC).", "a core hole of a slab in VASP, in PBEsol and then RPBE and then r²SCAN, 10 runs (85 atoms): 2,062 to 4,054 s each on 16 vCPUs (AMD EPYC, Intel Xeon)."]}